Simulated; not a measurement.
{"formula": "InGaO3", "space_group": "R-3", "property": "Seebeck coefficient against doping and temperature", "of": {"carriers": "electrons"}, "method": {"name": "Boltzmann equation at a constant relaxation time, on HSE06's bands with spin–orbit coupling, as our own script fitted them to its levels and r²SCAN's", "program": "The DFT code and BoltzTraP2 26.3.1"}, "notes": ["BoltzTraP2 interpolated the bands from 297 k-points that symmetry leaves distinct, and misses further points near the edges by about 3 meV.", "Each mass is that of one parabolic band with as many electrons and the same conductivity or Seebeck coefficient.", "The values without an axis are for grains of all orientations side by side.", "While one sign of carrier conducts, the coefficient depends on how the relaxation time changes with energy, and not on its length. The second set of values has scattering in proportion to the density of states, which in doped crystals missed measurements by more, nearly always falling short, and sometimes had the wrong sign.", "The highest power factor is sought among the dopings of 10¹⁷ to 10²¹ per cm³ that give the coefficient the carriers' own sign, and leave the Fermi level within 0.5 eV of the gap.", "Doping only moves the Fermi level in the static crystal's bands, which is crude at 10²¹ per cm³. Phonon drag and polarons are left out, and whether the crystal can be so doped or so heated isn't calculated.", "The remaining notes are on the crystal's structure and ground state.", "The gap of an oxide of Zn, Cd, In or tetravalent Sn in r²SCAN is often half the real one."], "caution": "Some of these results are doubtful; see the notes after them.", "structure": {"cell": {"a": 5.226, "c": 14.113}, "sites": [["In", "6c", 0, 0, 0.1382], ["Ga", "6c", 0, 0, 0.3504], ["O", "18f", 0.0223, 0.3797, 0.9216]], "relaxed_in": "r²SCAN", "starting_structure": "a calculated one from the Alexandria database"}, "values": {"net_doping_per_cm3": [1e+18, 1e+19, 1e+20, 1e+21], "seebeck_coefficient_microvolt_per_K": {"300 K": [-305, -129, -33, null], "600 K": [-394, -205, -66, null], "900 K": [-448, -255, -95, null]}, "seebeck_coefficient_with_scattering_by_density_of_states_microvolt_per_K": {"300 K": [-257, -94, -18, null], "600 K": [-345, -160, -38, null], "900 K": [-397, -206, -58, null]}, "seebeck_coefficient_by_axis_microvolt_per_K": {"a": {"300 K": [-305, -129, -34, null], "600 K": [-395, -205, -66, null], "900 K": [-448, -255, -95, null]}, "c": {"300 K": [-305, -129, -33, null], "600 K": [-394, -205, -66, null], "900 K": [-448, -254, -95, null]}}, "conductivity_over_relaxation_time_1e18_per_ohm_m_s": {"300 K": [0.12, 1.2, 11, null], "600 K": [0.12, 1.2, 10, null], "900 K": [0.11, 1.1, 10, null]}, "conductivity_over_relaxation_time_by_axis_1e18_per_ohm_m_s": {"a": {"300 K": [0.12, 1.2, 11, null], "600 K": [0.12, 1.1, 10, null], "900 K": [0.11, 1.1, 10, null]}, "c": {"300 K": [0.12, 1.2, 11, null], "600 K": [0.12, 1.2, 11, null], "900 K": [0.11, 1.1, 10, null]}}, "fermi_level_above_the_conduction_band_bottom_eV": {"300 K": [-0.02, 0.06, 0.32, null], "600 K": [-0.1, 0.03, 0.31, null], "900 K": [-0.21, -0.02, 0.3, null]}, "conductivity_mass_in_electron_masses": {"300 K": [0.23, 0.24, 0.27, null], "600 K": [0.24, 0.24, 0.27, null], "900 K": [0.25, 0.25, 0.27, null]}, "seebeck_mass_in_electron_masses": {"300 K": [0.23, 0.23, 0.24, null], "600 K": [0.23, 0.23, 0.24, null], "900 K": [0.23, 0.24, 0.24, null]}, "highest_power_factor_over_relaxation_time_1e10_W_per_m_K2_s": {"300 K": 2.0, "600 K": 5.5, "900 K": 9.9}, "doping_at_that_power_factor_per_cm3": {"300 K": 1e+19, "600 K": 3e+19, "900 K": 5e+19}, "seebeck_coefficient_at_that_power_factor_microvolt_per_K": {"300 K": -129, "600 K": -131, "900 K": -135}, "gap_of_these_bands_eV": 3.42}, "ground_state": {"method": "r²SCAN", "program": "dft", "energy_above_hull_meV_per_atom": 44, "magnetic_order": "none"}, "notes_on_the_results": {"notes": ["The bands are r²SCAN's, corrected by a fit to HSE06's own levels at 42 k-points. Near the edges the fit misses a point that is left out of it by about 5 meV, on average.", "The bands have a gap of 3.42 eV, against a gap of 2.43 eV in r²SCAN with spin–orbit coupling.", "Within 0.3 eV of their bottom, the conduction bands have minima at Γ (one valley).", "A null Seebeck coefficient at one doping is where the Fermi level would lie over 0.5 eV beyond the gap, which wasn't calculated.", "The remaining notes are on the crystal's structure and ground state.", "The crystal lies 44 meV per atom above another structure of this formula, a measured one (COD 4031807) in space group P6_3/mmc."], "on_the_method": {"known_error": "In our only tests with gaps over 1 eV in r²SCAN, on three oxides and TiCoSb, whose gaps reach 2.2 eV, it fell short of all 14 measured coefficients, typically by a third."}}, "run_times": {"this_property": ["r²SCAN+SOC single point with band energies, 7 runs (10 atoms, 98 k-points): from 7 s (bands at 10 k-points) to 15 s (bands at 102 k-points) on 16 vCPUs (AMD EPYC), summing to 72 s.", "Gaussian-process model of a hybrid's correction to the bands, 3 runs: 1 to 2 s each on 4 vCPUs (Intel Xeon), summing to 5 s.", "HSE06+SOC single point with band energies, 2 runs (10 atoms, 50 k-points, light settings): 64 s (bands at 14 k-points) and 67 s (bands at 18 k-points) on 16 vCPUs (AMD EPYC).", "BoltzTraP2, band interpolation and Boltzmann transport (10 atoms, 10 bands, 297 irreducible k-points): 9 s on 4 vCPUs (Intel Xeon).", "BoltzTraP2, band interpolation and search for valleys (10 atoms, 10 bands, 297 irreducible k-points): 4 s on 4 vCPUs (Intel Xeon).", "Together these used 55 vCPU-minutes."]}}